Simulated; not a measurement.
{"formula": "PbOsO4", "space_group": "Cmcm", "property": "band gap", "method": {"name": "HSE06, without phonons or spin–orbit coupling, but for the values that name the coupling", "program": "dft", "known_error": "In our tests HSE06 closed several narrow gaps, of up to 0.3 eV, and an optical one of 0.75 eV. A zero can also be false where the real crystal has a lower symmetry."}, "notes": ["The calculation keeps the crystal's symmetry, so it could miss a gap that needs orbitals or charges to order, or atoms to pair."], "structure": {"cell": {"a": 3.813, "b": 14.837, "c": 5.723}, "sites": [["Pb", "4c", 0, 0.318, 0.25], ["Os", "4c", 0, 0.0831, 0.25], ["O", "4a", 0, 0, 0], ["O", "4c", 0, 0.5828, 0.25], ["O", "8f", 0, 0.178, 0.0282]], "relaxed_in": "r²SCAN", "starting_structure": "a guess, made by putting other elements into another crystal's structure, and relaxing or resizing it with learned potentials"}, "values": {"band_gap_eV": 0.0, "band_gap_with_spin_orbit_eV": 0.0}, "ground_state": {"method": "r²SCAN", "program": "dft", "energy_above_hull_meV_per_atom": 0, "band_gap_eV": 0.0, "band_gap_with_spin_orbit_eV": 0.0, "magnetic_order": "none"}, "notes_on_the_results": {"notes": ["When HSE06 is made self-consistent with spin–orbit coupling, there is still no gap.", "The remaining notes are on the crystal's structure and ground state.", "The crystal's relaxation began in space group P2_1/c with 24 atoms in the primitive cell, and ended within 0.03 Å of the higher symmetry of space group Cmcm."]}, "run_times": {"this_property": ["HSE06 single point with band energies (12 atoms, 135 k-points, bands at 6 k-points): 40 s on 16 vCPUs (Intel Xeon).", "HSE06 single point (12 atoms, 135 k-points): 34 s on 16 vCPUs (Intel Xeon).", "r²SCAN+SOC single point with band energies (12 atoms, 162 k-points, with a search for the band edges over many further k-points): 53 s on 16 vCPUs (Intel Xeon).", "HSE06+SOC single point with band energies (12 atoms, 135 k-points, bands at 2 k-points): 5.2 min on 32 vCPUs (Intel Xeon).", "Together these used 3.3 vCPU-hours."]}}